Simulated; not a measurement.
{"series": "Hf0.5Zr0.5O2 with 2n Ga on cation sites and n anion vacancies, in a cell of 32 formula units, as a (111) film at +2% strain", "what_changes": "the number n", "about": "These values are gathered from the members' own records, and the series may have further members that aren't given here. A pair of members is compared in the methods that have both. The methods disagree on it if two put it in opposite orders, each by more than any stated margin, and it's otherwise too close to tell if one is within that margin. Signs are counted likewise. A percentage is null where the mean size is within the margin. Agreement between methods doesn't show that they're right.", "quantities": [{"quantity": "the monoclinic (P2₁/c) phase's energy over that of the polar phase in the film's named orientation, in meV per formula unit"}, {"quantity": "the tetragonal (P4₂/nmc) phase's energy over that of the polar phase in the film's named orientation, in meV per formula unit"}, {"quantity": "the best-oriented polar phase's energy over that of the polar phase in the film's named orientation, in meV per formula unit"}, {"quantity": "the polar phase's gap, in eV", "methods_and_checks": ["DFT, from structures that the learned potential PET-MAD proposed. Each semilocal functional has its own relaxations, and any other method is a single point on those of r²SCAN+rVV10. A film is a bulk cell, strained from its own composition's stress-free polar phase. The gap counts a defect's level. The nearest checks against measurements follow. The HSE06 gap, against a film of Hf0.5Zr0.5O2: 6% too high on 1 value (mark 10%). This met our marks."], "agreement": {"margin": 0.03, "all methods": {"on_each_pair's_order": {"agree": 3, "disagree": 0}}}}, {"quantity": "the barrier to uniform reversal across the cation planes, in meV per formula unit"}, {"quantity": "the barrier on the lowest free path found, in meV per formula unit"}, {"quantity": "the polarisation that reverses across the cation planes, in μC/cm²", "methods_and_checks": ["DFT, from structures that the learned potential PET-MAD proposed. Each semilocal functional has its own relaxations, and any other method is a single point on those of r²SCAN+rVV10. A film is a bulk cell, strained from its own composition's stress-free polar phase. The nearest checks against measurements follow, for r²SCAN+rVV10. The polarisation by the tetragonal route, against spontaneous ones inferred from Y-doped HfO2 films: 12% off on 3 values (mark 20%). This met our marks. That polarisation, against √3 times the remanent one of (111) HfO2 films with Ce, Y or Zr: 2.1 times as large on 5 values (mark 20%); the changes are 46% off; 2 of 2 go the right way. This missed our marks. A remanent value counts only the part of a film that is polar and switches."]}]}